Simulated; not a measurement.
{"formula": "NiS2", "space_group": "Pa-3", "property": "the band gap in the modified Becke–Johnson potential, a semilocal stand-in for a hybrid", "method": {"name": "the mBJ potential, starting from the crystal as relaxed in r²SCAN", "program": "VASP 6.6.1", "run_in": "mBJ", "in_general": "Tran and Blaha's potential (2009) is made for gaps. It is self-consistent on the ground state's structure and magnetic order, without spin–orbit coupling. In our tests against measured gaps, it erred by 0.2 eV without bias for 29 common s–p semiconductors, where r²SCAN was 0.55 too low. mBJ averaged 0.7 too low for wide-gap insulators, 0.4 for empty d shells and 1.3 for copper(I). Open d shells can be far off. VASP gives the potential and its levels, and our own scripts find the band edges.", "caveats": ["The authors of mBJ fitted its two parameters to the measured band gaps of 23 solids, and this crystal may have been among them."]}, "values": {"band_gap_in_mBJ_in_eV": 1.57, "excess_of_the_least_direct_gap_over_the_band_gap_in_mBJ_in_eV": 0.19}, "structure": {"cell": {"a": 5.695}, "sites": [["Ni", "4a", 0, 0, 0], ["S", "8c", 0.3953, 0.3953, 0.3953]], "relaxed_in": "r²SCAN", "starting_structure": "a measured one from the Crystallography Open Database"}, "notes_on_the_results": {"notes": ["Band gap in mBJ, by VASP, on the structure and in the magnetic order that r²SCAN gave: 1.57 eV, indirect. The least direct gap is 1.76 eV. That is in the zone of the magnetic cell, which is twice as large as the crystal's primitive cell and folds its bands.", "The potential's strength c, which follows from the cell's mean of |∇ρ|/ρ, is 1.25. Becke and Johnson's own potential has c = 1.", "Band gap in r²SCAN itself, by our DFT code in the ground state: 0.55 eV, indirect.", "Moments within atomic spheres in mBJ: Ni 1.50 μB (r²SCAN has 1.30)."]}, "run_times": {"this_calculation": ["VASP, mBJ ground state and band-edge search, including its r²SCAN start (24 atoms, 4×4×4 k-mesh, spin-polarised): 76 min on 16 vCPUs (AMD EPYC)."]}}